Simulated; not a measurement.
{"formula": "YAg2GaS4", "space_group": "P1", "property": "point defect", "of": {"defect": "N on S's site", "site": ["S", "1a", 0.929, 0.3911, 0.7578]}, "method": {"name": "r²SCAN supercell at one k-point, searched from several starting structures in PBEsol, corrected for its size, and set against HSE06's band edges", "program": "VASP 6.6.1, with our DFT code for the band edges and the permittivity, and pydefect 0.10.1 for the correction", "known_error": "Twenty-four acceptors' levels were 0.26 eV from measured ones on average, and mostly too deep; formation energies were 0.5 eV off for Schottky and Frenkel pairs, nearly all in halides, and a like calculation of neutral oxygen vacancies was 0.8 eV off."}, "notes": ["Only the nearest neighbours are listed, so longer bonds may be left out.", "The remaining notes are on the crystal's structure and ground state.", "r²SCAN puts Cu's and Ag's filled d levels too high, so such a compound's gap is typically 0.6 to 1.1 eV too narrow, and can close."], "caution": "Some of these results are doubtful; see the notes after them.", "values": {"stable_charges": null, "transition_levels": null, "formation_energy_with_fermi_level_at_valence_band_top_eV": null, "formation_energy_with_fermi_level_in_mid_gap_eV": null}, "structure": {"cell": {"a": 7.535, "b": 7.786, "c": 7.801, "alpha": 103.25, "beta": 109.99, "gamma": 112.96}, "sites": [["Ag", "1a", 0, 0, 0], ["Ag", "1a", 0.2212, 0.9388, 0.4368], ["Ag", "1a", 0.4782, 0.1818, 0.1636], ["Ag", "1a", 0.7244, 0.4127, 0.9578], ["Y", "1a", 0.3793, 0.5927, 0.9736], ["Y", "1a", 0.8565, 0.0787, 0.4417], ["Ga", "1a", 0.4332, 0.5495, 0.5205], ["Ga", "1a", 0.9695, 0.5799, 0.5732], ["S", "1a", 0.2873, 0.372, 0.1832], ["S", "1a", 0.3479, 0.3088, 0.6533], ["S", "1a", 0.3521, 0.7784, 0.6914], ["S", "1a", 0.4241, 0.8868, 0.2559], ["S", "1a", 0.812, 0.7776, 0.6268], ["S", "1a", 0.8255, 0.7899, 0.1558], ["S", "1a", 0.8793, 0.3556, 0.2738], ["S", "1a", 0.929, 0.3911, 0.7578]], "relaxed_in": "r²SCAN", "starting_structure": "a calculated one from the Alexandria database"}, "ground_state": {"method": "r²SCAN", "program": "our DFT code", "energy_above_hull_meV_per_atom": 92, "magnetic_order": "none"}, "notes_on_the_results": {"notes": ["Charges from +1 to −1 were calculated, in a supercell of 64 atoms whose images lie 12.2 Å apart. There, at one mean-value k-point, away from Γ, VASP relaxed ten defect structures with PBEsol, and then, with r²SCAN, the best at each charge that the defect held. A relaxation stops, often at its first step in the second functional, once it is predicted to gain under 4 meV more in the first or 8 meV in the second, and that gain is counted. One that runs out of steps may have up to 50 meV left. The size correction (after Kumagai and Oba) uses a static permittivity of 10.6 to 13.5 by axis. Of three sites it is on the one that is lowest at a charge of −1, by 0.21 and 0.31 eV in PBEsol. Its other charges were started only there, and on another site its levels may differ. Of the eight sites that S has, only three were calculated.", "The band edges are HSE06's, by our DFT code, 1.8 eV apart. Aligned by the mean electrostatic potential, HSE06's valence-band top lies 0.44 eV below r²SCAN's, and its conduction-band bottom 0.18 eV above r²SCAN's, whose gap is 1.14 eV with the supercell's settings. Unless it is said below, a deep level stays put while those edges move, so its depth changes by that edge's shift.", "The defect's levels aren't settled, since at a charge of +1 the whole cell rearranged. Started from the same rearrangement, the perfect supercell gains nothing that matters in PBEsol, so the rearrangement is the defect's own, and reaches too far for this cell.", "The study goes on without counting those runs of the defect, so none of the numbers below is settled. That leaves no calculated state at a charge of +1, though one there may be stable. It may lie far lower, so any formation energy below may be far too high, and any charge beyond those that were calculated is a guess. As the Fermi level rises through the gap, the defect's charge goes from 0 to −1. (0/−1) is shallow: no deeper state of its hole was found, and a hydrogen-like model with a calculated band mass of 0.87 free-electron masses binds it by roughly 0.082 eV.", "At a charge of −1, it has 1 Ga at 1.91 Å, 1 Ag at 2.20 Å and 2 Y at 2.24 Å, where S had 1 Ga at 2.29 Å, 1 Ag at 2.56 Å and 2 Y at 2.75 Å, and lies 0.4 Å off the site, and one Ag atom has moved 1.1 Å towards the defect's site.", "Formation energy, not settled: 2.73 eV with the Fermi level in mid-gap (3.52 eV at the valence-band top and 1.85 eV at the conduction-band bottom), under the conditions of growth that favour the defect most, with chemical potentials, counted from the elements at 0 K, of −1.03 eV for N and −0.49 eV for S, in equilibrium with elemental Ag, N₂ gas at 1000 K and 1 bar, solid YAgS₂ (structure by analogy) and solid Y₂S₃ (structure by analogy). These energies put the crystal 92 meV per atom above its competing phases of other formulas, so it is taken as level with them, which narrows the chemical potentials' range or fixes them.", "At a charge of +1 at least one starting structure didn't settle, or rearranged the whole cell, and is left out.", "These further numbers aren't settled. A state at a charge of +1 isn't counted, since the whole cell rearranged. If it is counted, then by r²SCAN's own states, at +1 and −1, (+1/−1) lies 0.36 eV above the valence-band top."]}, "run_times": {"this_property": ["Our DFT code, r²SCAN single point (16 atoms, 3×3×3 k-mesh): 25 s on 4 vCPUs (Intel Xeon).", "Our DFT code, HSE06 single point (16 atoms, 48 k-points): 3.5 min on 32 vCPUs (Intel Xeon).", "Our DFT code, r²SCAN single point with band energies (16 atoms, 4×4×4 k-mesh, bands at 4 k-points): 21 s on 16 vCPUs (Intel Xeon).", "Our DFT code, r²SCAN DFPT Γ-point phonons, permittivity and Born charges with their ground state (16 atoms, 4×4×4 k-mesh, further k-points of its own for the field's response): 5.7 min on 16 vCPUs (Intel Xeon).", "pydefect, finite-size charge corrections, 11 runs: 2 to 3 s each on 4 vCPUs (AMD EPYC), summing to 29 s.", "Its runs, timed or not, include those on the perfect crystal, and any on an element, but not those behind its hull of competing phases."]}}